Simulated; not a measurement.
{"formula": "DyFe2SiC", "space_group": "Cmcm", "property": "magnetic ground state among collinear orders", "method": {"name": "r²SCAN", "program": "our DFT code", "known_error": "On metals of V to Ni other than oxides and halides in our tests, it told rightly whether a magnet has a net moment or is an antiferromagnet in 82 of 96, made strong magnets' net moments 14% too large on average, and gave moments to 13 of 22 that have no magnetic order. Its competing phases and elements may have used one too. Put on one zero, their energies agreed within 0.13 meV per atom in nine of ten, but about one magnetic run in fifty ended in another state."}, "notes": ["The moments are spins alone, and a site's is that within a sphere whose radius is about 0.4 of its atom's shortest bond.", "Dy is calculated as trivalent, with its 4f electrons held in the core, so their moment and levels are left out. Its PAW file is pslibrary's, regenerated with an added f projector that was set by agreement with VASP.", "r²SCAN can give a metal moments that are too large, or that the real one lacks, and can choose the wrong order."], "caution": "Some of these results are doubtful; see the notes after them.", "values": {"magnetic_order_without_4f_moments": "antiferromagnetic", "kind_of_order_is_decided_in_this_method": true, "net_moment_without_4f_moments_μB_per_formula_unit": 0.0, "site_moments_without_4f_moments_μB": {"Fe": [1.83, -1.83], "Si": [0.09, -0.09]}, "list_of_orders": [{"order": "the ground state's order (spins opposed in none of the Fe–Fe pairs at 2.65 Å, none at 2.75 Å, none at 3.60 Å and all at 3.63 Å)", "energy_meV_per_magnetic_atom": -136}, {"order": "spins opposed in all of the Fe–Fe pairs at 2.65 Å, none at 2.75 Å, none at 3.60 Å and all at 3.63 Å", "energy_meV_per_magnetic_atom": -42}, {"order": "spins opposed in all of the Fe–Fe pairs at 2.65 Å, all at 2.75 Å, none at 3.60 Å and all at 3.63 Å", "energy_meV_per_magnetic_atom": -27}, {"order": "spins opposed in none of the Fe–Fe pairs at 2.65 Å, all at 2.75 Å, none at 3.60 Å and none at 3.63 Å", "energy_meV_per_magnetic_atom": -17.1}, {"order": "parallel spins (1.3 μB on Fe)", "energy_meV_per_magnetic_atom": 0}]}, "structure": {"cell": {"a": 3.596, "b": 10.654, "c": 7.045}, "sites": [["Dy", "4c", 0, 0.4579, 0.25], ["Fe", "8f", 0, 0.1665, 0.0549], ["Si", "4c", 0, 0.7333, 0.25], ["C", "4a", 0, 0, 0]], "relaxed_in": "r²SCAN", "starting_structure": "a calculated one from the Materials Project"}, "ground_state": {"method": "r²SCAN", "program": "our DFT code", "energy_above_hull_meV_per_atom": 0}, "notes_on_the_results": {"notes": ["By their coarse meshes of k-points, the list's energies can be several meV off.", "Spins are parallel out to 3.60 Å, and opposed in all of the Fe–Fe pairs at 3.63 Å and in none at 4.30 Å. The spins form (010) layers 1.8 to 3.5 Å apart, two up and two down.", "This is the lowest state found from 26 collinear starts. The list's distances and energies, per Fe, are from rougher runs with fewer k-points, on one structure close to the final one. With the two compared states relaxed and with the full k-points, this state lies 115 meV per Fe below parallel spins. The list leaves out further states, from +90 up."]}}